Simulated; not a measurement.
{"formula": "Au3InSn", "space_group": "Pmmn", "property": "Mössbauer parameters", "of": {"nucleus": "197Au"}, "method": {"name": "r²SCAN", "program": "dft", "known_error": "Those of linear gold(I) were 11 to 38% too small, and those of square-planar gold(III) up to 1.9 mm/s off, most of all where the measured one is near zero."}, "notes": ["Spin–orbit coupling is left out, which can move the gradients at and beside Au, In and Sn. In our tests it moved some heavy elements' by next to nothing, and Bi's in Bi₂Se₃ by over half.", "The line was fitted to shifts from −1.47 to +2.45 mm/s, so one outside that range may be further off."], "values": {"sites": {"Au1": {"isomer_shift_mm_per_s": null, "quadrupole_splitting_mm_per_s": -0.59, "Vzz_1e21_V_per_m2": -5.29, "asymmetry": 0.59, "Vzz_axis": "along b (towards a neighbouring Sn)"}, "Au2": {"isomer_shift_mm_per_s": null, "quadrupole_splitting_mm_per_s": -2.26, "Vzz_1e21_V_per_m2": -21.2, "asymmetry": 0.11, "Vzz_axis": "towards a neighbouring Au"}}}, "structure": {"origin_choice": 2, "cell": {"a": 3.899, "b": 5.632, "c": 9.681}, "sites": [["Au", "2a", 0.25, 0.25, 0.1194], ["Au", "4e", 0.25, 0.0026, 0.7027], ["In", "2a", 0.25, 0.25, 0.4531], ["Sn", "2b", 0.25, 0.75, 0.0937]], "relaxed_in": "r²SCAN", "starting_structure": "a calculated one from the Alexandria database"}, "ground_state": {"method": "r²SCAN", "program": "dft", "energy_above_hull_meV_per_atom": 26, "magnetic_order": "none"}, "notes_on_the_results": {"notes": ["The parameters are for atoms at rest. Velocities are for the γ ray of 77.3 keV. The splitting has the sign of eQVzz, for the ground level's tabulated quadrupole moment Q of +547 mb (Stone, IAEA, INDC(NDS)-0833, 2021). A site's number counts its element's sites in the structure's order.", "At Au1 the isomer shift comes out as +3.02 mm/s.", "At Au2 the isomer shift comes out as +2.25 mm/s.", "By Löwdin's projections in the DFT code, Au1's d orbitals hold 9.66 electrons, and dxy + dx²−y² − (dxz + dyz)/2 − dz² is +0.03, with z along the axis of Vzz; Au2's d orbitals hold 9.68 electrons, and dxy + dx²−y² − (dxz + dyz)/2 − dz² is +0.01, with z along the axis of Vzz. These counts move charge from anions to cations, so they compare only between sites with like neighbours, and to about 0.03 electron. A positive imbalance makes Vzz more positive, but uneven p orbitals, which aren't counted, often outweigh it.", "The isomer shift is against a source in Pt, from the density at the nucleus by a straight line that is fitted to the measured shifts of 12 sites. It misses those by nearly a fifth of their range, so the shift isn't given as a value."]}, "run_times": {"this_property": ["r²SCAN single point with electric field gradients (10 atoms, 1,800 k-points): 62 s on 16 vCPUs (Intel Xeon).", "r²SCAN single point with electric field gradients on a coarser k-mesh as a check (10 atoms, 880 k-points): 50 s on 4 vCPUs (Intel Xeon).", "r²SCAN single point (10 atoms, 420 k-points): 46 s on 4 vCPUs (AMD EPYC).", "Together these used 23 vCPU-minutes."]}}